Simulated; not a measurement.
{"formula": "GaSe", "space_group": "R3m", "property": "thermal expansion", "method": {"name": "the quasi-harmonic approximation to first order (Grüneisen's relation), by finite displacements in r²SCAN+rVV10", "program": "The DFT code for the forces and stresses, with our own scripts for the phonons and their sums", "known_error": "In our test of r²SCAN+rVV10 on four simple layered crystals, none of them a halide, a metal or a magnet, the mean coefficient was up to 15% from the measured one, and an axis's up to a third."}, "notes": ["The phonons are frozen waves at the 10 distinct wavevectors of a superlattice 18.8 Å across, in supercells of up to 40 atoms, with the crystal pulled and pushed by up to 0.8%. The modes that bend and part the layers lie in a small part of the zone, so our own scripts interpolate the force constants to a dense mesh, leaving out the long-range field of any polar mode.", "The modes and the stiffness are kept as at 0 K, so above 300 K a real crystal's coefficient usually rises further than these do.", "The full quasi-harmonic approximation, which lets the crystal soften as it swells, tends to overshoot in insulators. Here the full approximation takes each frequency as a straight line in the strain. In our test on seven cubic crystals, a fifth to a third of its rise over the first-order value came from that simplification.", "The listed modes are at the volume of 0 K, and their Grüneisen parameters are for pressure from all sides. A single mode's is less sure than a group's, above all at a low frequency.", "Left out are defects, melting and other changes of phase, and any anharmonicity beyond the modes' shift with strain.", "A mean coefficient is over the directions, and at one temperature unless a range is named. The bulk moduli are Reuss's bound. Those at 0 and 300 K are the static lattice's at those temperatures' volumes, so they have only the softening that comes from swelling. The modes are grouped by frequency, and their Grüneisen parameters are weighted by heat capacity. Those, the thermal pressures and any compliances are at the volume of 0 K with zero-point motion, and the mean coefficient is the thermal pressure over three times the modulus there.", "Wavevectors q are in the reciprocal axes of the conventional cell.", "The remaining notes are on the crystal's structure and ground state.", "The gap in r²SCAN+rVV10 is typically 20 to 30% too narrow, by our tests."], "values": {"mean_linear_expansion_at_300_K_1e-6_per_K": 9.8, "expansion_by_axis_at_300_K_1e-6_per_K": {"a": 8.3, "b": 8.3, "c": 12.6}, "thermal_pressure_by_axis_at_300_K_MPa_per_K": {"a": 1.2, "b": 1.2, "c": 0.56}, "compliances_at_0_K_per_TPa": {"S11 + S12": 8.04, "S13": -2.58, "S33": 33.7}, "mean_linear_expansion_by_temperature_1e-6_per_K": {"100 K": 6.7, "200 K": 9.1, "300 K": 9.8, "400 K": 10.0, "500 K": 10.1, "700 K": 10.2, "1000 K": 10.3, "1300 K": 10.3}, "mean_linear_expansion_from_300_to_1000_K_1e-6_per_K": 10.2, "fully_quasi_harmonic_expansion_at_300_K_1e-6_per_K": 10.5, "mean_gruneisen_parameter_at_300_K": 0.47, "mean_frequency_by_third_of_the_modes_cm-1": {"lowest": 74, "middle": 170, "highest": 247}, "gruneisen_parameter_by_third_of_the_modes": {"lowest": 0.5, "middle": 0.5, "highest": 0.5}, "part_of_mean_expansion_by_third_of_the_modes_1e-6_per_K": {"lowest": 3.4, "middle": 3.4, "highest": 2.9}, "thermal_pressure_at_300_K_MPa_per_K": 0.74, "zero_point_swelling_percent_of_volume": 0.35, "volume_at_300_K_Å3_per_atom": 24.76, "density_at_300_K_g_per_cm3": 4.99, "static_bulk_modulus_GPa": 26, "bulk_modulus_at_0_K_GPa": 25, "bulk_modulus_at_300_K_GPa": 24, "heat_capacity_at_constant_pressure_at_300_K_J_per_K_mol_atoms": 23.6, "specific_heat_at_300_K_J_per_g_K": 0.317, "calculated_wavevectors": [{"at": "Γ", "modes_as_cm-1_and_gruneisen_parameter": [[59, 0.3], [59, 0.3], [135, 1.1], [208, 0.52], [208, 0.52], [213, 0.48], [213, 0.48], [238, 0.22], [309, 0.37]]}, {"at": "q = (0, 0, 3/2)", "modes_as_cm-1_and_gruneisen_parameter": [[19, 7.5], [19, 7.5], [34, 8.6], [57, -0.2], [57, -0.2], [129, 0.4], [207, 0.46], [207, 0.46], [213, 0.53], [213, 0.53], [247, 0.34], [309, 0.37]]}, {"at": "q = (0, 1/5, 1)", "modes_as_cm-1_and_gruneisen_parameter": [[43, 2.5], [51, 1.0], [76, -0.1], [76, 0.4], [105, 0.3], [129, 0.7], [199, 0.57], [204, 0.51], [211, 0.58], [240, 0.3], [246, 0.38], [302, 0.38]]}, {"at": "q = (1/5, 0, 1/2)", "modes_as_cm-1_and_gruneisen_parameter": [[38, 1.2], [47, 0.0], [77, 0.2], [79, 0.8], [103, 0.1], [130, 0.8], [199, 0.57], [205, 0.57], [210, 0.53], [239, 0.29], [248, 0.39], [302, 0.38]]}, {"at": "q = (0, 2/5, 1/2)", "modes_as_cm-1_and_gruneisen_parameter": [[66, 0.1], [72, 0.5], [79, 0.7], [91, -0.2], [126, 0.1], [159, 0.4], [203, 0.59], [210, 0.63], [211, 0.69], [236, 0.37], [240, 0.41], [299, 0.4]]}, {"at": "q = (2/5, 0, 1)", "modes_as_cm-1_and_gruneisen_parameter": [[65, -0.1], [68, -0.2], [77, 0.3], [92, -0.1], [128, 0.3], [162, 0.6], [203, 0.62], [210, 0.58], [210, 0.61], [236, 0.4], [241, 0.4], [300, 0.41]]}, {"at": "q = (1/5, 1/5, 0)", "modes_as_cm-1_and_gruneisen_parameter": [[63, 0.6], [80, 1.1], [85, 0.1], [106, 0.1], [119, -0.1], [143, 0.5], [200, 0.64], [208, 0.66], [213, 0.58], [234, 0.32], [241, 0.46], [297, 0.39]]}, {"at": "q = (1/5, 1/5, 3/2)", "modes_as_cm-1_and_gruneisen_parameter": [[61, 0.2], [73, -0.2], [86, 0.4], [106, 0.0], [124, 0.4], [145, 0.6], [199, 0.57], [206, 0.58], [214, 0.64], [238, 0.38], [238, 0.41], [297, 0.41]]}, {"at": "q = (2/5, 1/5, 1/2)", "modes_as_cm-1_and_gruneisen_parameter": [[67, 0.7], [75, 0.1], [98, 0.0], [116, 0.0], [127, 0.2], [159, 0.5], [204, 0.68], [216, 0.61], [220, 0.59], [226, 0.37], [229, 0.49], [296, 0.42]]}, {"at": "q = (1/5, 2/5, 1)", "modes_as_cm-1_and_gruneisen_parameter": [[64, 0.0], [76, 0.1], [100, 0.3], [117, 0.1], [127, 0.2], [158, 0.5], [203, 0.62], [216, 0.63], [221, 0.62], [228, 0.43], [228, 0.45], [296, 0.42]]}]}, "measured": ["Measured on GaSe (P-6m2): bulk modulus 35.5 GPa (synchrotron X-ray diffraction in a diamond anvil cell).", "Measured on GaSe (P-6m2): bulk modulus 34 GPa (give or take 2, by compression).", "Measured on GaSe (hexagonal, layered): density 5.03 g/cm³.", "Measured on GaSe (hexagonal): density 5.03 g/cm³ (300 K).", "Measured on GaSe (phase not stated): heat capacity 11.594 cal/(mol K) (298 K).", "Measured on GaSe (P-6m2): heat capacity 47.9 J/(mol K) (calorimetry 60-300 K).", "Measured on GaSe (phase not stated): linear thermal expansion coefficient 10.8 10⁻⁶/K (single crystal, 300 K).", "Measured on GaSe (P-6m2): linear thermal expansion coefficient 9.1 10⁻⁶/K (single crystal, in the basal plane, 300 K, Aliev 1972).", "Measured on GaSe (P-6m2): linear thermal expansion coefficient 10.8 10⁻⁶/K (single crystal, along c, 300 K, Aliev 1972).", "Measured on GaSe (phase not stated): linear thermal expansion coefficient 9.15 10⁻⁶/K (along c, 300 K).", "Measured on GaSe (P63/mmc): volume 24.13 Å³/atom (diffraction)."], "structure": {"cell": {"a": 3.755, "c": 24.09}, "sites": [["Ga", "3a", 0, 0, 0], ["Ga", "3a", 0, 0, 0.1009], ["Se", "3a", 0, 0, 0.2853], ["Se", "3a", 0, 0, 0.4823]], "relaxed_in": "r²SCAN+rVV10", "starting_structure": "a calculated one from the Materials Project"}, "ground_state": {"method": "r²SCAN+rVV10", "program": "dft", "energy_above_hull_meV_per_atom": 0, "magnetic_order": "none"}, "notes_on_the_results": {"notes": ["As a check, a set that samples the zone more coarsely (the 8 distinct wavevectors of a superlattice 15.0 Å across, in supercells of up to 16 atoms) gives a mean coefficient of 9.7 × 10⁻⁶/K and a mean Grüneisen parameter of 0.47. Along an axis the two sets' coefficients differ by up to 0.0 × 10⁻⁶/K.", "In the coarser set of wavevectors, the Grüneisen parameters of the groups of modes differ by up to 0.01, and their mean frequencies by up to 1%.", "Modes with a negative Grüneisen parameter cancel under 1% of what the rest adds to the mean coefficient. In the coarser set that share is 1%.", "In DFT the crystal has no imaginary mode at the wavevectors that were calculated for these numbers, at the volume that it has at rest. It is stable throughout the zone in the learned potentials PET-OMAD and PET-MAD, on structures that the potentials relaxed and DFT didn't. But in the learned potential PET-OMat, which relaxes the structure in place of DFT, the crystal has an imaginary mode of 13i cm⁻¹ at rest or under a slight strain. None of the distortions that DFT tried, frozen in with nothing relaxed, lowers its energy noticeably. If it has a very soft mode after all, so few wavevectors miss what that adds.", "A separate calculation of its harmonic spectrum, by frozen waves, found no imaginary mode at its own wavevectors."]}, "run_times": {"this_property": ["The learned potential PET-OMAD, relaxation, and quasi-harmonic phonons in supercells (4-atom unit cell): 34 s on 4 vCPUs (Intel Xeon).", "The learned potential PET-MAD, relaxation, and quasi-harmonic phonons in supercells (4-atom unit cell): 39 s on 4 vCPUs (Intel Xeon).", "The learned potential PET-OMat, relaxation, and quasi-harmonic phonons in supercells (4-atom unit cell): 34 s on 4 vCPUs (Intel Xeon).", "The learned potential PET-MAD, search for soft phonons and shears in small supercells, with nothing relaxed (4-atom unit cell, 18 irreducible q-points): 30 s on 4 vCPUs (Intel Xeon).", "The learned potential PET-OMat, search for soft phonons and shears in small supercells, with nothing relaxed (4-atom unit cell, 18 irreducible q-points): 24 s on 4 vCPUs (Intel Xeon).", "r²SCAN+rVV10 single point, 134 runs: from 4 s (4 atoms, 256 k-points) to 28 s (8 atoms, 120 k-points) on 4 vCPUs (AMD EPYC), summing to 37 min.", "r²SCAN+rVV10 single point, 346 runs: from 10 s (16 atoms, 60 k-points) to 65 s (40 atoms, 30 k-points, 525 eV cutoff) on 16 vCPUs (AMD EPYC), summing to 2.9 h.", "Together these used 49 vCPU-hours."]}}